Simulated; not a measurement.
{"formula": "K2LiNp3S8", "space_group": "P1", "property": "refractive index and optical absorption", "method": {"name": "r²SCAN+rVV10 by independent particles, moved to HSE06's gap, without excitons, local fields, phonons or spin–orbit coupling", "program": "dft", "known_error": "We have no test on magnets, and in our tests on 54 other crystals with direct gaps over 1.2 eV, it missed the refractive index measured below the gap by 3% on average."}, "notes": ["Spin–orbit coupling, which is left out, splits a partly filled f shell, and may change the gap and this spectrum markedly.", "The onsets share the error of HSE06's gap. We have no test on such magnets, and in our tests on four magnetic dioxides of actinides HSE06 missed the measured gap by 0.3 eV on average.", "Coordinates of k are in the reciprocal axes of the conventional cell.", "The remaining notes are on the crystal's structure and ground state.", "A partly filled 5f shell has several states in r²SCAN, and a calculation can end in one that is up to 0.1 eV per atom above the lowest, with another gap and another ranking of the magnetic orders. An order of the 5f electrons can distort a crystal far more here than it really does: in our tests it strained a cubic one by 3.5%.", "The ground state's moments on neptunium are the spins alone, without the orbital moments that spin–orbit coupling brings. The real moments on neptunium, and their order, may be quite different, or they may vanish.", "r²SCAN puts the filled 5f levels of neptunium too high and the empty ones too low, so the real gap may be much wider than r²SCAN's.", "r²SCAN+rVV10 can choose the wrong magnetic order, or give one to a crystal that really has none."], "caution": "Some of these results are doubtful; see the notes after them.", "structure": {"cell": {"a": 7.955, "b": 7.962, "c": 8.722, "alpha": 94.12, "beta": 112.56, "gamma": 119.69}, "sites": [["K", "1a", 0, 0, 0], ["K", "1a", 0.2662, 0.6669, 0.9415], ["Li", "1a", 0.2934, 0.1796, 0.4862], ["Np", "1a", 0.2568, 0.6674, 0.4394], ["Np", "1a", 0.7578, 0.6676, 0.4346], ["Np", "1a", 0.7618, 0.1735, 0.4377], ["S", "1a", 0.1848, 0.8843, 0.6283], ["S", "1a", 0.201, 0.4036, 0.6165], ["S", "1a", 0.3217, 0.9368, 0.267], ["S", "1a", 0.3295, 0.4546, 0.2505], ["S", "1a", 0.7049, 0.9059, 0.6211], ["S", "1a", 0.7329, 0.431, 0.627], ["S", "1a", 0.7889, 0.9124, 0.2496], ["S", "1a", 0.8083, 0.4318, 0.2466]], "relaxed_in": "r²SCAN+rVV10", "starting_structure": "a calculated one from the Alexandria database"}, "values": {"refractive_index_at_long_wavelengths": 2.33, "electronic_permittivity": 5.44, "refractive_index_at_589_nm": 2.41, "refractive_index_at_589_nm_by_polarisation": {"at 41° from a": 2.15, "at 48° from c": 2.25, "at 60° from b": 2.8}, "birefringence_at_long_wavelengths": 0.43, "birefringence_at_589_nm": 0.651, "abbe_number": null, "onset_of_direct_absorption_at_1_per_μm_eV": 1.62, "onset_above_band_gap_eV": 0.12, "onset_of_direct_absorption_at_10_per_μm_eV": 1.94, "direct_absorption_at_589_nm_per_μm": 7.1, "efficiency_of_an_ideal_solar_cell_0.5_μm_thick_by_direct_absorption_percent": 27.4}, "ground_state": {"method": "r²SCAN+rVV10", "program": "dft", "energy_above_hull_meV_per_atom": 106, "magnetic_order": "ferromagnetic", "kind_of_order_is_decided_in_this_method": false}, "notes_on_the_results": {"notes": ["Every transition is moved up by 0.91 eV, which makes the least direct gap 1.61 eV, as in HSE06. The band gap in HSE06 is 1.50 eV, and without phonons nothing is absorbed between the two.", "The transition across r²SCAN+rVV10's least direct gap, at a point near k = (0.43, −0.57, 0.06), is weak: its Kane energy 2|p|²/m is 0.01 eV, as a mean over polarisations. The first transition at that point whose mean Kane energy is 1 eV or more lies 2.97 eV higher.", "Some polarisation reaches 1 per μm at 1.61 eV, and at 1.94 eV all of them do, a spread of 0.33 eV. The first polarisation lies at 30° from b and the last perpendicular to the ab plane, 83° apart.", "Up to 9 eV, the mean ε₂, smoothed by 0.1 eV, has peaks of 2.5 at 1.9 eV and 4.5 at 5.2 eV.", "Light of 589 nm lies above the direct gap, so the index there is the real part of a complex one, which we haven't tested and which can change fast with the wavelength. The mean index doesn't rise from 656 nm to 486, where it is 2.57 and 2.23, so it has no Abbe number.", "Sunlight (AM1.5G) offers 28.9 mA/cm² above the band gap of 1.50 eV, of which a film 500 nm thick on a mirror, with no reflection at its front, absorbs 24.8 by direct transitions. With only the radiative loss of a perfect absorber with that gap, a film's efficiency would be 27.4%. That is as uncertain as the absorption near the edge.", "The shift exceeds the gap that it corrects, so the strength of the absorption near the edge is uncertain. Where that absorption is strong, the index is uncertain too, even at long wavelengths. In a magnet one shift for all transitions is crude, and those within an ion's own shell, which colour many such crystals, are missing. With Np, spin–orbit coupling could lower the edge by anything from almost nothing to about 1.2 eV, and no value from this spectrum is corrected for that. If p, d or f levels of Np form a band edge, spin–orbit coupling mixes them, which can brighten a weak or forbidden transition, though not one that parity forbids, and can shrink the spread between polarisations. r²SCAN+rVV10 misplaces the f levels of Np, so the transitions from or to them are unreliable.", "The remaining notes are on the crystal's structure and ground state.", "The crystal's relaxation began in space group R3m with 14 atoms in the primitive cell, and didn't keep that symmetry.", "The magnetic order is undecided, since an order that lay near or below parallel spins in rougher runs has no final run on this structure.", "Relaxing the crystal in its magnetic order failed or led to another order, so its structure is not its own minimum."]}, "run_times": {"this_property": ["HSE06 single point with band energies, with its SCF unconverged (14 atoms, 3×3×3 k-mesh, bands at 9 k-points, spin-polarised): 48 s on 16 vCPUs (AMD EPYC).", "HSE06 single point with band energies, 2 runs (14 atoms, 3×3×3 k-mesh, bands at 9 k-points, spin-polarised): 27 to 84 min each on 16 vCPUs (Intel Xeon).", "PBEsol+U single point, with its SCF unconverged (14 atoms, 8 k-points, spin-polarised): 2.4 min on 4 vCPUs (Intel Xeon).", "PBEsol+U single point, 2 runs (14 atoms, 8 k-points, spin-polarised): 40 s to 8.0 min each on 4 vCPUs (Intel Xeon).", "PBEsol+U search for the lowest filling of the orbitals (14 atoms, 8 k-points, spin-polarised, light settings): 5.7 min on 4 vCPUs (Intel Xeon).", "r²SCAN+rVV10 single point with independent-particle optics, with its SCF unconverged, 2 runs (14 atoms, 100 k-points, 110 empty bands, spin-polarised): 6.0 to 9.5 min each on 16 vCPUs (AMD EPYC).", "r²SCAN+rVV10 single point with independent-particle optics (14 atoms, 100 k-points, 110 empty bands, k·p interpolation between the k-points, spin-polarised): 28 min on 32 vCPUs (Intel Xeon).", "r²SCAN+rVV10 single point with independent-particle optics (14 atoms, 100 k-points, 1 k-point for the optics, 59 empty bands, spin-polarised): 16 min on 16 vCPUs (Intel Xeon).", "Together these used 54 vCPU-hours."]}}